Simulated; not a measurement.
{"formula": "Rh3IrPt2", "space_group": "P4/mmm", "property": "magnetic ground state among collinear orders", "method": {"name": "r²SCAN", "program": "dft", "known_error": "On metals with no moment on V to Ni or in an f shell in our tests, it told rightly whether a magnet has a net moment or is an antiferromagnet in 4 of 7, gave moments to 7 of 18 that have no magnetic order, and made weak magnets' moments several times too large. Its competing phases and elements may have used any of our builds. Put on one zero, their energies agreed within 0.13 meV per atom in nine of ten, but about one magnetic run in fifty ended in another state."}, "notes": ["The moments are spins alone, and a site's is that within a sphere whose radius is about 0.4 of its atom's shortest bond.", "A label such as Rh1 counts that element's sites, in the structure's order.", "The values with spin–orbit coupling rest on a further run, with no atom moved and the spins started along c. All the others leave it out.", "The magnetic orders were compared without spin–orbit coupling, which is strong on Rh, and can change which is lowest.", "r²SCAN can give a metal moments that are too large, or that the real one lacks, and can choose the wrong order."], "caution": "Some of these results are doubtful; see the notes after them.", "values": {"magnetic_order": "antiferromagnetic", "kind_of_order_is_decided_in_this_method": false, "net_moment_μB_per_formula_unit": 0.0, "site_moments_μB": {"Rh1": [0.78, -0.78], "Rh2": [0.05, -0.05], "Pt": [0.23, -0.23]}, "with_spin_orbit": {"sizes_of_spin_moments_μB": {"Rh": {"from": 0.04, "to": 0.69}, "Pt": 0.2}}, "without_it_on_the_same_k_points": {"sizes_of_spin_moments_μB": {"Rh": {"from": 0.05, "to": 0.8}, "Pt": 0.24}}, "list_of_orders": [{"order": "the ground state's order (spins opposed in none of the Rh1–Rh1 pairs at 2.72 Å and all at 11.65 Å)", "energy_meV_per_magnetic_atom": -9.1}, {"order": "parallel spins", "energy_meV_per_magnetic_atom": 0}, {"order": "spins opposed in 1/4 of the Rh1–Rh1 pairs at 2.72 Å and all at 11.65 Å (0.5 μB on Rh)", "energy_meV_per_magnetic_atom": 27}, {"order": "no moments", "energy_meV_per_magnetic_atom": 30}]}, "structure": {"cell": {"a": 2.719, "c": 11.647}, "sites": [["Rh", "1a", 0, 0, 0], ["Rh", "2g", 0, 0, 0.3404], ["Ir", "1d", 0.5, 0.5, 0.5], ["Pt", "2h", 0.5, 0.5, 0.1686]], "relaxed_in": "r²SCAN", "starting_structure": "a calculated one from the Alexandria database"}, "ground_state": {"method": "r²SCAN", "program": "dft", "energy_above_hull_meV_per_atom": 7}, "notes_on_the_results": {"notes": ["By their coarse meshes of k-points, the list's energies can be several meV off.", "The magnetic order is undecided, since the lowest states are too close to rank with confidence. One of them has a net moment of 1.4 μB per formula unit, and the values are for another. Spins are parallel out to 11.54 Å, and opposed in all of the Rh1–Rh1 pairs at 11.65 Å and in all at 11.96 Å. The spins form alternating (001) layers, 11.6 Å apart.", "This is the lowest state found from nine collinear starts. The list's distances and energies, per magnetic atom, are from rougher runs with fewer k-points, on the structure relaxed from parallel spins. With the full k-points, and relaxed only where that promised a gain, this state lies 3.5 meV per magnetic atom below parallel spins. Relaxing this order promised next to no gain, so its structure is the one to which the parallel start relaxed. The atoms that count as magnetic here are 1/3 of the Rh."]}}